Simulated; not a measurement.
{"formula": "TlTaS4", "space_group": "C2/c", "property": "band gap", "method": {"name": "HSE06, without phonons or spin–orbit coupling, but for the values that name the coupling", "program": "dft", "known_error": "In our tests on 150 semiconductors to which it gave 1 to 4 eV, HSE06 missed the measured gap by 0.3 eV on average, and was up to about 1 eV too narrow in ionic ones."}, "notes": ["HSE06's band edges were sought on its k-mesh, at points where the ground state's bands lie at or near their edges, and where its own levels pointed to a narrower gap. So a place that symmetry doesn't fix is usually taken from those bands, and is only rough.", "The change that spin–orbit coupling makes to the gap is from HSE06 made self-consistent with it.", "Coordinates of k are in the reciprocal axes of the conventional cell."], "structure": {"cell": {"a": 7.819, "b": 11.897, "c": 6.526, "beta": 92.32}, "sites": [["Tl", "4e", 0, 0.1353, 0.25], ["Ta", "4e", 0, 0.5605, 0.25], ["S", "8f", 0.1091, 0.2568, 0.665], ["S", "8f", 0.2056, 0.474, 0.03]], "relaxed_in": "r²SCAN+rVV10", "starting_structure": "a calculated one from the Alexandria database"}, "values": {"band_gap_eV": 1.67, "gap_type": "direct", "valence_top_at": "near k = (0.14, 0, 0)", "conduction_bottom_at": "near k = (0.14, 0, 0)", "least_direct_gap_eV": 1.67, "band_gap_with_spin_orbit_eV": 1.65, "least_direct_gap_with_spin_orbit_eV": 1.65}, "ground_state": {"method": "r²SCAN+rVV10", "program": "dft", "energy_above_hull_meV_per_atom": 66, "band_gap_eV": 1.21, "band_gap_with_spin_orbit_eV": 1.19, "magnetic_order": "none"}, "run_times": {"this_property": ["HSE06 single point with band energies, 2 runs (12 atoms): 26 s (3×3×3 k-mesh, bands at 3 k-points) and 33 s (60 k-points, bands at 7 k-points) on 16 vCPUs (Intel Xeon).", "HSE06+SOC single point with band energies (12 atoms, 3×3×3 k-mesh, bands at 3 k-points): 79 s on 16 vCPUs (AMD EPYC).", "Together these used 37 vCPU-minutes."]}}